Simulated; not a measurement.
{"formula": "MnPd3Al4", "space_group": "P4/mmm", "property": "magnetic ground state among collinear orders", "method": {"name": "r²SCAN", "program": "dft", "known_error": "On metals of V to Ni other than oxides and halides in our tests, it told rightly whether a magnet has a net moment or is an antiferromagnet in 82 of 96, made strong magnets' net moments 14% too large on average, and gave moments to 13 of 22 that have no magnetic order. Its competing phases and elements may have used any of our builds. Put on one zero, their energies agreed within 0.13 meV per atom in nine of ten, but about one magnetic run in fifty ended in another state."}, "notes": ["The moments are spins alone, and a site's is that within a sphere whose radius is about 0.4 of its atom's shortest bond.", "A label such as Al1 counts that element's sites, in the structure's order.", "Plain r²SCAN's moments in the antiferromagnetic metals that we tested were about right where the measured ones are large, but 1 to 2 μB too high where those are about 2 μB or less. Plain r²SCAN also gives moments, small or large, to many metals that have no magnetic order."], "caution": "Some of these results are doubtful; see the notes after them.", "structure": {"cell": {"a": 2.99, "c": 12.682}, "sites": [["Mn", "1a", 0, 0, 0], ["Pd", "1b", 0, 0, 0.5], ["Pd", "2g", 0, 0, 0.2519], ["Al", "2h", 0.5, 0.5, 0.127], ["Al", "2h", 0.5, 0.5, 0.3764]], "relaxed_in": "r²SCAN", "starting_structure": "a calculated one from the Alexandria database"}, "values": {"magnetic_order": "antiferromagnetic", "kind_of_order_is_decided_in_this_method": true, "net_moment_μB_per_formula_unit": 0.0, "site_moments_μB": {"Mn": [3.29, -3.29], "Al1": [0.07, -0.07]}, "list_of_orders": [{"order": "the ground state's order (spins opposed in none of the Mn–Mn pairs at 2.99 Å, none at 4.23 Å and all at 12.68 Å)", "energy_meV_per_magnetic_atom": -16.6}, {"order": "parallel spins", "energy_meV_per_magnetic_atom": 0}, {"order": "spins opposed in none of the Mn–Mn pairs at 2.99 Å, none at 4.23 Å and half at 12.68 Å", "energy_meV_per_magnetic_atom": 3.1}, {"order": "spins opposed in half of the Mn–Mn pairs at 2.99 Å, half at 4.23 Å and none at 12.68 Å", "energy_meV_per_magnetic_atom": 62}, {"order": "spins opposed in all of the Mn–Mn pairs at 2.99 Å, none at 4.23 Å and all at 12.68 Å", "energy_meV_per_magnetic_atom": 136}]}, "ground_state": {"method": "r²SCAN", "program": "dft", "energy_above_hull_meV_per_atom": 41}, "notes_on_the_results": {"notes": ["By their coarse meshes of k-points, the list's energies can be several meV off.", "Spins are parallel out to 12.33 Å, and opposed in 1/3 of the Mn–Mn pairs at 12.69 Å and in all at 13.03 Å. The spins form alternating (001) layers, 12.7 Å apart.", "This is the lowest state found from eight collinear starts. The list's distances and energies, per Mn, are from rougher runs with fewer k-points, on the structure relaxed from parallel spins. With the full k-points, and relaxed only where that promised a gain, this state lies 8.1 meV per Mn below parallel spins. Relaxing this order promised next to no gain, so its structure is the one to which the parallel start relaxed. The list leaves out further states, from +99 up."]}}